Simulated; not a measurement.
{"formula": "CsAlF4·2H2O", "space_group": "C2/c", "property": "spin–orbit splittings at the band edges", "method": {"name": "r²SCAN with spin–orbit coupling", "program": "dft", "known_error": "In our tests on 11 semiconductors with no atom heavier than tellurium, r²SCAN's split-off energies were typically 5% under the measured ones (in Carrier and Wei, arXiv:cond-mat/0403409), while its gaps are usually too narrow, and its spin splittings have had only one test against measurement (Sakano et al., arXiv:1205.3005)."}, "notes": ["The bands, and so the gap, were made self-consistent with spin–orbit coupling, with no atom moved.", "The crystal has an inversion, which with time reversal keeps every level twofold, so no band's spins are split.", "Coordinates of k are in the reciprocal axes of the conventional cell.", "The remaining notes are on the crystal's structure and ground state.", "The gap in r²SCAN is typically 20 to 30% too narrow, by our tests."], "structure": {"cell": {"a": 11.498, "b": 6.65, "c": 8.828, "beta": 123.4}, "sites": [["Cs", "4e", 0, 0.2269, 0.25], ["Al", "4c", 0.25, 0.25, 0], ["O", "8f", 0.1425, 0.3423, 0.7517], ["H", "8f", 0.0548, 0.2731, 0.6623], ["H", "8f", 0.1829, 0.4054, 0.689], ["F", "8f", 0.092, 0.1695, 0.9757], ["F", "8f", 0.2313, 0.4964, 0.0709]], "relaxed_in": "r²SCAN", "starting_structure": "a calculated one from the Materials Project"}, "values": {"r²SCAN_gap_without_the_coupling_eV": 7.33, "r²SCAN_gap_with_the_coupling_eV": 7.33, "valence_top_at": "zone-boundary point k = (1, 0, 0)", "conduction_bottom_at": "Γ", "valence_spin_splitting_meV": 0, "valence_spin_splitting_coefficient_α_eV_Å": 0, "conduction_spin_splitting_meV": 0, "conduction_spin_splitting_coefficient_α_eV_Å": 0}, "ground_state": {"method": "r²SCAN", "program": "dft", "energy_above_hull_meV_per_atom": 0, "magnetic_order": "none"}, "notes_on_the_results": {"notes": ["Without the coupling, neither edge is a threefold level that lies clear of the other bands, so no split-off energy is given."]}, "run_times": {"this_property": ["r²SCAN+SOC single point with band energies (24 atoms, 36 k-points, with a search for the band edges over many further k-points): 15 s on 16 vCPUs (AMD EPYC)."]}}